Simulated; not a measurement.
{"property": "adsorption energy", "adsorbate": "Cl", "adsorbate_name": "chlorine atom", "adsorbate_formula": "Cl", "surface": "bare C54-TiSi₂(001)", "series": ["Adsorption of single atoms on bare C54-TiSi₂(001), changing the element", "Adsorption of Cl on bare silicides and aluminides, changing the compound"], "definition": "The energy of the slab with one adsorbate, less those of the relaxed clean slab and the free adsorbate, so that a negative one means binding. It has no zero-point, thermal or spin–orbit term.", "method": "Plane-wave PAW DFT, with a dipole correction and Gaussian smearing of 0.2 eV, extrapolated to none. r²SCAN+rVV10 relaxed the slabs at a cutoff of 570 eV with a shifted 2×2 mesh, and their energies are single points with a Γ-centred 3×3 mesh. rev-vdW-DF2, vdW-DF2, optB88-vdW and RPBE each relaxed the lowest structure and its references again, with no search of its own (so a looser form may be lower in it) and with the slab scaled to its own lattice, at 510 eV (570 for vdW-DF2 and optB88-vdW). The free adsorbate is in a box, at Γ with 0.01 eV of smearing. The DFT code's cutoffs are the middle of a smooth edge, and its single points have its search for lower electronic states. The slab's runs have no spin, and that with the adsorbate was tested for a magnetic state.", "slab": "The slab was cut from the bulk crystal, with 4 atomic layers. The lowest 2 are held at the bulk's places. Its cell has 32 Ti and 64 Si, and one adsorbate on one side, which is 0.64 per nm².", "search": "The learned potential PET-MAD with D3 and another learned potential proposed poses from 128 starts and 8 further moves. DFT took a few steps in 10 trials, and went on to relax 4. The search didn't look for reactions with the surface or for sites beneath it, which may lie lower. Starts were put in contact, so a barrier may lie between the gas and a structure here.", "known_errors": "This sort of face wasn't checked against measurements. On others r²SCAN+rVV10 mostly bound small adsorbates too strongly, with mean errors of 23% for atoms, radicals and CO on bare metals, 31% for other molecules there and 41% on bare conducting compounds. Against the RPA on its own structures, on Cu, Ru, Mo and TiN, r²SCAN+rVV10 bound molecules more strongly by 0.42 eV on average (44%, in 38 cases), and atoms and radicals by 0.45 eV (12%, in 17). rev-vdW-DF2 did so by 21% and 13%. In 70 random cases, two searches that were at least as thorough as this one differed by over 0.05 eV in five (by up to 1.2 eV, or about 50%), and in a sixth only one of them found a minimum with the molecule whole. So a lower structure is missed in a few per cent or more. In 25 cases, 1.3 to 2 times the area moved the energy by 0.02 eV on average (1%), and 0.19 at most. On ten metallic faces two more held layers moved CO's and O's energies by 0.06 eV on average (2%), and by 0.13 at most.", "notes": ["This four-layer slab takes a slight (2×1) distortion, which is calculated and not a measured one.", "Relaxed again without the adsorbate, the slab ended 0.41 eV below its first form in r²SCAN+rVV10, and the energies count from that lower one. The search was then made again on the lowered slab, and its counts are of that second one.", "The energies here count from a higher, metastable form."], "doubts": ["Some of these results are doubtful; see the notes after them."], "adsorption_energy_eV": {"r²SCAN+rVV10": -4.22, "rev-vdW-DF2": -4.25, "vdW-DF2": null, "optB88-vdW": -4.27, "RPBE": -3.74}, "why_null": {"vdW-DF2": "The slab doesn't keep its form in that functional, where atoms of the clean one moved by up to 2.8 Å."}, "the_same_from_half_of_Cl2_eV": {"r²SCAN+rVV10": -2.91, "rev-vdW-DF2": -2.84, "vdW-DF2": null, "optB88-vdW": -2.9, "RPBE": -2.45}, "in_r²SCAN+rVV10": {"geometry": {"about": "A bond here is a distance within 0.4 Å of the sum of two covalent radii, or 0.3 Å with H.", "binding": "It is bonded to 2 Ti of the surface. Within the slab 3 Si–Ti and 1 Si–Si bonds opened and 2 Si–Ti and 2 Si–Si bonds formed.", "bonds_to_the_surface": {"adsorbate Cl to surface Ti": {"ang": [2.47, 2.54], "bond_index_ICOBI": [0.47, 0.39]}}, "height_of_its_lowest_Cl_over_the_outermost_Si_ang": 0.83, "largest_move_in_the_slab_but_for_H_ang": {"Si": 2.72}, "shortest_distance_to_its_periodic_images_ang": 12.55}, "parts_of_the_energy_eV": {"straining_the_slab": 0.52, "joining_the_two_in_those_shapes": -4.74}, "rVV10's_term_within_the_whole_eV": -0.12, "bader_charges_e": {"net_on_the_adsorbate's_atoms": -0.7, "at_its_closest_bonds_before_and_after": {"surface Ti": [1.19, 1.29]}}, "work_function_clean_and_covered_eV": [4.21, 4.58], "d_band_centre_of_the_clean_site_from_the_fermi_level_eV": {"Ti": 0.96}, "moments_muB": {"free_adsorbate": 1.0, "clean_slab": 0.0, "slab_with_the_adsorbate": 0.0, "of_which_on_the_adsorbate_by_hirshfeld": 0.0}, "vibrations": {"about": "Harmonic and unscaled. The slab is fixed but for atoms bonded to the adsorbate (unless 6.5 or more times as heavy as their partner), so some modes are partly the slab's. The zero-point change is with all of it fixed. The adsorbed list has only modes with over 12% of their kinetic energy on the adsorbate. Modes against the surface are rough, and those under 100 cm⁻¹ aren't listed.", "adsorbed_per_cm": [292], "change_of_zero_point_energy_on_adsorption_eV": 0.03}, "other_relaxed_structures": [{"binding": "It is bonded to 1 Ti of the surface. Within the slab 2 Si–Ti and 1 Si–Si bonds opened and 1 Si–Ti and 1 Si–Si bonds formed.", "closest_bonds": ["adsorbate Cl to surface Ti, 2.26 Å"], "energy_from_the_same_zero_eV": -4.17}, {"binding": "It is bonded to 2 Ti of the surface. Within the slab 2 Si–Si and 2 Si–Ti bonds opened and 1 Si–Si bond formed.", "closest_bonds": ["adsorbate Cl to surface Ti, 2.42 Å", "adsorbate Cl to surface Ti, 2.51 Å"], "energy_from_the_same_zero_eV": -4.11}], "structure": {"about": "In Å, from the slab's nearest atom, with z along the outward normal.", "cell_ang": [[12.547, 0.0, 0.0], [-1.763, 12.492, 0.0], [0.0, 0.0, 23.0]], "adsorbate": ["Cl 0.74 1.46 1.85"], "nearest_atoms_of_the_slab": ["Ti 0.00 0.00 0.00", "Ti 2.11 2.39 -0.09", "Si -0.70 3.03 -0.33", "Si 2.69 -0.10 -0.29", "Si 1.32 5.01 -0.12", "Ti 0.14 1.70 -2.29", "Si -0.72 -2.42 0.80", "Ti 1.68 -2.38 -0.15", "Si 4.75 1.80 -0.18", "Si -2.45 -1.16 -0.17", "Ti 4.57 3.27 -2.30", "Si 5.05 5.42 1.55", "Ti 3.70 -1.44 -2.25"]}}, "as_the_other_functionals_relaxed_it": {"rev-vdW-DF2": {"lattice_longer_by_percent": 0.6, "bond_from_its_Cl_to_Ti_ang": 2.48}, "optB88-vdW": {"lattice_longer_by_percent": 1.0, "bond_from_its_Cl_to_Ti_ang": 2.48}, "RPBE": {"lattice_longer_by_percent": 1.3, "bond_from_its_Cl_to_Ti_ang": 2.5}}, "orbital_levels_from_the_vacuum_eV": {"about": "An empty level within 1.2 eV of the vacuum is left out.", "r²SCAN+rVV10": {"free_adsorbate": {"highest_filled": -8.41, "lowest_empty": -7.13}}}, "notes_on_the_results": {"doubts": ["The clean slab wasn't at its lowest form, and may have lower ones still."]}, "runs_below": "They are those on the slab with its adsorbate, and any that ran out of memory. The references' had like inputs, and are left out with their warnings. The first steps were stopped after six on purpose, which the DFT code can call a failure.", "run_times": ["relaxations with a learned potential, and not DFT, 2 runs (97 atoms): 9 to 11 s each on one shared H100.", "search for poses with the learned potential PET-MAD-S 1.6.0 and D3, 2 runs (97 atoms): 581 to 679 s each on 16 vCPUs (AMD EPYC).", "r²SCAN+rVV10 first steps from several poses in the DFT code, 6 runs (97 atoms): 384 to 1,533 s each on 8 vCPUs (AMD EPYC, Intel Xeon).", "r²SCAN+rVV10 relaxation, 6 runs (97 atoms): 55 to 583 s each on 8 vCPUs (AMD EPYC).", "r²SCAN+rVV10 forces at displaced structures, for vibrations, in the DFT code, 2 runs (97 atoms): 846 to 1,334 s each on 8 vCPUs (AMD EPYC).", "r²SCAN+rVV10 single point, 2 runs (97 atoms): 1,011 to 1,159 s each on 16 vCPUs (AMD EPYC, Intel Xeon).", "r²SCAN+rVV10 single point, 4 runs (97 atoms): 355 to 499 s each on 8 vCPUs (AMD EPYC).", "run in the DFT code that needed more memory, 2 runs: 457 to 496 s each on 8 vCPUs (AMD EPYC).", "rev-vdW-DF2 relaxation (97 atoms): 216 s on 8 vCPUs (AMD EPYC).", "rev-vdW-DF2 single point (97 atoms): 111 s on 8 vCPUs (AMD EPYC).", "vdW-DF2 relaxation (97 atoms): 364 s on 8 vCPUs (AMD EPYC).", "vdW-DF2 single point (97 atoms): 150 s on 8 vCPUs (AMD EPYC).", "optB88-vdW relaxation (97 atoms): 182 s on 8 vCPUs (AMD EPYC).", "optB88-vdW single point (97 atoms): 114 s on 8 vCPUs (AMD EPYC).", "RPBE relaxation (97 atoms): 132 s on 8 vCPUs (AMD EPYC).", "RPBE single point (97 atoms): 90 s on 8 vCPUs (AMD EPYC)."]}